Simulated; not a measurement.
{"fragment": "AlH2(dmap)", "formula": "AlC5H14NO", "abbreviations": {"dmap": "1-dimethylamino-2-propoxide, C5H12NO"}, "face": "η₂-CuAl(001)", "about": "Part of a network of reactions for the thermal atomic layer deposition of CuAl on itself. The slab was cut from the crystal at rev-vdW-DF2's lattice (a = 12.064, b = 4.085, c = 6.914 Å), and is 11.3 Å thick, with its lowest 70% of atoms held and Al and Cu outermost. That cell is monoclinic, with β = 124.9°. In rev-vdW-DF2 it had the lowest surface energy of 43 endings of 6 low-index faces that aren't polar, each in its smallest cell, at chemical potentials midway between those of the film's equilibria with its two neighbouring solids. In rev-vdW-DF2's tests of this slab with Cl, CO and an adatom, a finer k-mesh than the energies' moved an energy of adsorption by up to 0.02 eV (1.6%), a wider cell (where the site was the same) by 0.01 eV (1.1%), and more held layers by 0.05 eV (3.6%), where the percentages are of those energies' mean size. The film is taken to be this form of the crystal, though it may grow in another, or be amorphous.", "method": "Plane-wave PAW DFT. rev-vdW-DF2 made the structures and vibrations, from starts that learned potentials proposed, and r²SCAN+rVV10, optB88-vdW and RPBE are single points on those structures. optB88-vdW is close kin to rev-vdW-DF2, so their agreement shows little, and RPBE has no dispersion, so it binds large fragments too weakly. A star marks what is adsorbed. Each fragment is alone in its cell on a clean face, where a film that grows is crowded and rough. Energies are electronic, with no zero-point energy unless they say so. The slab is Al60Cu55, with its lowest 80 atoms held, in a cell of 1.23 nm² by 30 Å, with a dipole correction. Its k-mesh is 2×2 shifted for structures and 3×3 shifted for energies, which are extrapolated from a Gaussian smearing of 0.2 eV. Each energy had a search for lower electronic states. rev-vdW-DF2's also tested for a magnet, and the other methods have spin only where it found one. Free molecules and solids were relaxed in rev-vdW-DF2 too, in cells and meshes of their own, and each method has one cutoff for them and the slab. Atoms count as bonded within 1.22 times the sum of their covalent radii plus 0.1 Å, and hollows of different stacking aren't told apart. Wavenumbers are with the slab held still, so by the reduced mass the stretch of a bond to one of its atoms is too low, by up to about half where that atom is much the lighter.", "search": "The learned potential PET-MAD relaxed 112 starts, which were made by docking it at random sites. It then tried 96 changes to the lowest. Another learned potential relaxed 144 more starts. DFT relaxed 4 of the proposed structures.", "known_errors": ["Against 9 binding energies of H, O and small molecules on Ru, Rh and Ir, derived from measurements, the mean absolute error was 0.33 eV (29% of the mean size) in rev-vdW-DF2, 0.49 (43%) in r²SCAN+rVV10, 0.33 (29%) in optB88-vdW and 0.29 (25%) in RPBE. In rev-vdW-DF2, all of them were too strong. RPBE's error is mostly that of NH₃ and two alkanes, which it binds too weakly or not at all. In rev-vdW-DF2, 7 differences between them of over 0.2 eV (0.61 on average) were 25% off, and 100% had the right sign. So rev-vdW-DF2 missed our pass mark (0.2 eV and 25%, with differences under 50% off and 85% right in sign). Trends between faces are barely tested. No measured case had a halogen, a precursor or a large ligand, or was on Mo or a compound.", "In all 26 whole reactions that were checked against tabulated enthalpies (of metal halides, carbonyls and RuO₄), all four methods put the way from the gaseous precursor to the film too far uphill, by a mean 1.6 to 1.9 eV a molecule (47% to 57% of the mean size). Their spread doesn't show this error, and how it's shared among the steps is unknown.", "A random 75 early fragments were searched again, about three times as hard and from another seed. In rev-vdW-DF2 that found a state over 0.1 eV lower (3% of a mean formation energy) in 6 of them, by at most 0.8 eV. The larger ones among them had had about 50 to 65 starts on PET-MAD, where later ones have 112."], "first_starts_that_became_something_else_on_PET-MAD": {"AlH(dmap)* + H*": 11, "Al(dmap)* + 2 H*": 1}, "adsorption_energy_eV": {"reaction": "AlH2(dmap)(g) → AlH2(dmap)*", "rev-vdW-DF2": -2.67, "r²SCAN+rVV10": -3.02, "optB88-vdW": -2.72, "RPBE": -1.43, "range": "1.59 eV, 65% of their mean size (0.35 eV without RPBE)", "signs": "agree"}, "formation_energy_eV": {"reaction": "Al(solid) + 5 CH4(g) + H2O(g) + NH3(g) → AlH2(dmap)* + 5.5 H2(g)", "rev-vdW-DF2": 1.06, "r²SCAN+rVV10": 1.27, "optB88-vdW": 0.74, "RPBE": 3.66, "range": "2.92 eV, 174% of their mean size (0.53 eV without RPBE)", "signs": "agree"}, "desorption": {"about": "Whole, by detailed balance with an ideal gas, assuming that every collision sticks with no barrier, on 15 sites a nm². It may react sooner. The adsorbate's atoms vibrate harmonically on a rigid slab, with imaginary modes and those under 50 cm⁻¹ raised to that, which understates the entropy of what is loosely bound.", "°C": [200, 300, 400], "rev-vdW-DF2_zero_point_change_on_adsorbing_eV": 0.07, "free_energy_of_adsorption_at_10_Pa_eV": {"rev-vdW-DF2": [-1.16, -0.86, -0.56], "r²SCAN+rVV10": [-1.52, -1.22, -0.92], "optB88-vdW": [-1.21, -0.91, -0.61], "RPBE": [0.08, 0.38, 0.68]}, "log10_rate_constant_per_s": {"rev-vdW-DF2": [-8.5, -3.7, -0.4], "r²SCAN+rVV10": [-12.3, -6.9, -3.1], "optB88-vdW": [-9.0, -4.2, -0.8], "RPBE": [4.7, 7.1, 8.8], "range": [17.0, 14.0, 11.9], "range_without_RPBE": [3.8, 3.2, 2.7]}}, "in_rev-vdW-DF2": {"bonded": "Al to 3 Al and 2 Cu; O to 1 Al; H to 1 Al (×2)", "bonds_to_the_slab_Å": {"Al1–Cu(s)": [2.6, 2.69], "Al1–Al(s)": [2.63, 2.78, 2.85], "O8–Al(s)": [1.89], "H21–Al(s)": [1.74], "H22–Al(s)": [1.77]}, "own_bonds_Å": {"C2–C6": 1.52, "Al1–O8": 1.89, "C6–O8": 1.43, "C6–C9": 1.53, "Al1–N12": 2.09, "C9–N12": 1.49, "N12–C13": 1.48, "N12–C17": 1.49, "Al1–H21": 1.79, "Al1–H22": 1.72}, "bader_charge_e": -0.6, "bader_charges_e": {"Al1": 2.05, "C2": 0.02, "C6": 0.49, "O8": -1.44, "C9": 0.29, "N12": -1.11, "C13": 0.29, "C17": 0.28}, "work_function_eV": {"clean": 4.09, "with_it": 2.54}, "d_band_centre_of_the_bonded_atoms_when_clean_eV": -3.68, "largest_move_of_a_slab_atom_Å": 0.25, "wavenumbers_cm-1": "52 53 77 122 142 150 168 195 238 246 255 264 297 310 350 399 415 480 495 523 584 602 703 819 857 910 924 984 1000 1057 1071 1081 1114 1117 1140 1167 1174 1227 1262 1295 1319 1346 1352 1358 1393 1414 1423 1426 1431 1440 1441 1450 1451 1453 2868 2915 2922 2927 2931 2984 3004 3008 3009 3012 3036 3044", "poses_and_their_eV_above_it_on_the_structures_mesh": [["Al to 3 Al and 2 Cu; O to 1 Al; H to 1 Al (×2)", 0.0], ["Al to 3 Al and 2 Cu; O to 1 Al; H to 1 Al (×2)", 0.04], ["Al to 3 Al and 2 Cu; O to 1 Al; H to 1 Al (×2)", 0.11]], "structure_Å": "Al1 0.00 0.00 1.52; C2 -3.17 1.95 3.35; H3 -3.72 0.99 3.37; H4 -3.63 2.59 2.58; H5 -3.27 2.45 4.33; C6 -1.71 1.71 3.02; H7 -1.19 2.69 2.94; O8 -1.57 1.02 1.77; C9 -1.02 0.82 4.05; H10 -1.63 -0.09 4.18; H11 -0.92 1.32 5.03; N12 0.31 0.39 3.55; C13 0.77 -0.83 4.27; H14 0.06 -1.64 4.10; H15 1.75 -1.13 3.87; H16 0.85 -0.62 5.35; C17 1.32 1.46 3.71; H18 2.27 1.13 3.28; H19 1.01 2.36 3.16; H20 1.45 1.69 4.78; H21 1.54 -0.91 1.58; H22 -0.83 -1.50 1.71; Cu(s) -0.16 -0.05 -1.17; Al(s) -1.59 1.72 0.01; Al(s) 2.10 -0.46 0.00; Cu(s) 0.99 1.84 -0.03; Al(s) -1.34 -2.10 0.12"}, "run_times": ["a search for a fragment's poses with the learned potential PET-MAD (137 atoms): 1,649 s on 16 vCPUs (Intel Xeon).", "relaxations with a learned potential, and not DFT (137 atoms): 35 s on one shared H100.", "rev-vdW-DF2 relaxation of a slab, 5 runs (115 to 137 atoms): 109 to 730 s each on 16 vCPUs (AMD EPYC, Intel Xeon).", "rev-vdW-DF2 single point on a slab, with a search for lower electronic states, 3 runs (115 to 137 atoms): 36 to 623 s each on 16 vCPUs (AMD EPYC, Intel Xeon).", "r²SCAN+rVV10 single point on a slab, with a search for lower electronic states, 2 runs (115 to 137 atoms): 223 to 228 s each on 16 vCPUs (AMD EPYC).", "optB88-vdW single point on a slab, with a search for lower electronic states, 2 runs (115 to 137 atoms): 87 to 135 s each on 16 vCPUs (AMD EPYC, Intel Xeon).", "RPBE single point on a slab, with a search for lower electronic states, 2 runs (115 to 137 atoms): 85 to 187 s each on 16 vCPUs (AMD EPYC, Intel Xeon).", "rev-vdW-DF2 force constants of an adsorbate by finite differences in the DFT code, 4 runs (137 atoms): 819 to 2,633 s each on 16 vCPUs (AMD EPYC, Intel Xeon)."]}